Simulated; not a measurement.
{"formula": "Cs6SrCl8", "space_group": "R-3", "property": "relaxed structure and formation energy", "method": {"name": "r²SCAN+rVV10", "program": "dft"}, "notes": ["A learned potential took the relaxation's first steps, and DFT finished it. No distortion of lower symmetry was looked for, except any that an order of spins or orbitals brings, so the crystal may be unstable against one.", "The hull is built from a list of measured and predicted phases of these elements, in the same method. Most of those were relaxed by a learned potential and then loosely by DFT, which in a few left the potential's cell as it was.", "A label such as Cl1 counts that element's sites, in the structure's order.", "The formation energy is relative to bcc Cs, fcc Sr (ferromagnetic in r²SCAN+rVV10, unlike the real metal; the moments lower that metal by about 8 meV per Sr atom) and Cl₂ molecules.", "Our list of phases has no other structure of this formula, so none was compared.", "The gap of a halide in r²SCAN+rVV10 is typically 25 to 35% too narrow, by our tests."], "values": {"formation_energy_eV_per_atom": -2.428, "energy_above_hull_meV_per_atom": 37, "cohesive_energy_eV_per_atom": 3.57, "band_gap_eV": 5.29, "gap_is_direct": false, "least_direct_gap_eV": 5.33, "density_g_per_cm3": 3.41, "volume_Å3_per_atom": 37.89, "magnetic_order": "none", "dimensions_of_bonding": 3, "is_polar": false, "nearest_neighbours_Å": {"Sr–Cl": 2.89, "Cs–Cl": 3.44}, "neighbours": {"Cs": "7 Cl at 3.44 to 3.64 Å", "Sr": "6 Cl at 2.89 Å [SrCl₆ octahedron]", "Cl1": "6 Cs (3 at 3.44 and 3 at 3.48 Å)", "Cl2": "1 Sr at 2.89 Å and 5 Cs at 3.44 to 3.64 Å"}, "shortest_distances_of_other_pairs_Å": {"Cs–Cs": 3.87}, "lowest_mixture_of_other_formulas": [{"formula": "CsCl", "space_group": "Pm-3m", "share_of_atoms": 0.733, "formation_energy_eV_per_atom": -2.341, "structure_is_from": "the Materials Project"}, {"formula": "CsSr2Cl5", "space_group": "P2_1/c", "share_of_atoms": 0.267, "formation_energy_eV_per_atom": -2.806, "structure_is_by_analogy": true}], "energy_above_that_mixture_meV_per_atom": 37}, "structure": {"cell": {"a": 9.925, "c": 19.985}, "sites": [["Cs", "18f", 0.0171, 0.4102, 0.9167], ["Sr", "3a", 0, 0, 0], ["Cl", "6c", 0, 0, 0.3438], ["Cl", "18f", 0.008, 0.2455, 0.0806]], "relaxed_in": "r²SCAN+rVV10", "before_relaxation": {"source": "a calculated one from the Alexandria database", "space_group": "R-3", "cell": {"a": 10.179, "c": 20.495}, "sites": [["Cs", "18f", 0.0194, 0.4074, 0.9174], ["Sr", "3a", 0, 0, 0], ["Cl", "6c", 0, 0, 0.3416], ["Cl", "18f", 0.0104, 0.2426, 0.0809]]}}, "notes_on_the_results": {"notes": ["The relaxed crystal is itself among the listed phases, one from Alexandria.", "No moments survive from a start with parallel spins.", "The band gap is indirect, from the zone-boundary point k = (0, 0, 1.5) to Γ. The least direct gap lies at Γ. Here k is in the reciprocal axes of the conventional cell."], "on_the_method": {"known_error": "On compounds with a large volume per atom in our tests, it missed measured formation enthalpies by 0.06 eV per atom and volumes by 1.7% on average. Its competing phases and elements may have used any of our builds. Put on one zero, their energies agreed within 0.13 meV per atom in nine of ten, but about one magnetic run in fifty ended in another state."}}, "run_times": {"relaxation_and_ground_state": ["The learned potential PET-MAD, first guess at the structure, which DFT may not use (15 atoms): 12 s on 4 vCPUs (Intel Xeon).", "r²SCAN+rVV10 single point (15 atoms, 3×3×3 k-mesh, spin-polarised): 15 s on 16 vCPUs (Intel Xeon).", "r²SCAN+rVV10 relaxation, 2 runs (15 atoms): 9 s (3×3×3 k-mesh, 5 steps) and 12 s (80 k-points, 2 steps) on 16 vCPUs (Intel Xeon).", "r²SCAN+rVV10 single point with band energies, 2 runs (15 atoms, 3×3×3 k-mesh): 8 s (bands at 13 k-points) and 21 s (bands at 43 k-points) on 16 vCPUs (Intel Xeon).", "Together these used 18 vCPU-minutes."]}}